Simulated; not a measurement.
{"formula": "Ba3Fe2RuO9", "space_group": "P-3m1", "property": "electric field gradients and quadrupole couplings", "method": {"name": "r²SCAN+U (U = 2.5 eV on Fe)", "program": "dft", "known_error": "In our tests on 74 crystals, none a known magnet or with a U, 83 quadrupole couplings lay typically 10% from the measured ones, but small ones can be far off, and in four salts with nearly degenerate d orbitals Fe's Mössbauer splittings were mostly 1.6 to 3 times too large."}, "notes": ["The gradients are for atoms at rest. Vzz is the tensor's principal value of largest size. A coupling is the size of eQVzz/h, for the isotope's tabulated quadrupole moment Q (Stone, IAEA, INDC(NDS)-0833, 2021). A site's number counts its element's sites in the structure's order.", "The remaining notes are on the crystal's structure and ground state.", "r²SCAN+U can choose the wrong magnetic order, or give one to a crystal that really has none."], "caution": "Some of these results are doubtful; see the notes after them.", "values": {"sites": {"Ba1": {"Vzz_1e21_V_per_m2": 4.65, "asymmetry": 0.0, "isotope": "137Ba", "quadrupole_coupling_size_MHz": 26.5, "highest_NQR_line_MHz": 13.3}, "Ba2": {"Vzz_1e21_V_per_m2": -2.53, "asymmetry": 0.0, "isotope": "137Ba", "quadrupole_coupling_size_MHz": 14.4, "highest_NQR_line_MHz": 7.21}, "Fe": {"Vzz_1e21_V_per_m2": 2.17, "asymmetry": 0.0}, "Ru": {"Vzz_1e21_V_per_m2": -2.23, "asymmetry": 0.0, "isotope": "101Ru", "quadrupole_coupling_size_MHz": 24.8, "highest_NQR_line_MHz": 7.45}, "O1": {"Vzz_1e21_V_per_m2": 6.68, "asymmetry": 0.04, "Vzz_axis": "towards a neighbouring Fe", "isotope": "17O", "quadrupole_coupling_size_MHz": 4.13, "highest_NQR_line_MHz": 1.24}, "O2": {"Vzz_1e21_V_per_m2": 7.24, "asymmetry": 0.11, "isotope": "17O", "quadrupole_coupling_size_MHz": 4.48, "highest_NQR_line_MHz": 1.34}}}, "structure": {"cell": {"a": 5.685, "c": 6.991}, "sites": [["Ba", "1a", 0, 0, 0], ["Ba", "2d", "1/3", "2/3", 0.3329], ["Fe", "2d", "1/3", "2/3", 0.8529], ["Ru", "1b", 0, 0, 0.5], ["O", "3e", 0.5, 0, 0], ["O", "6i", 0.1609, 0.8391, 0.6587]], "relaxed_in": "r²SCAN+U (U = 2.5 eV on Fe)", "starting_structure": "a calculated one from the Alexandria database"}, "ground_state": {"method": "r²SCAN+U", "program": "dft", "energy_above_hull_meV_per_atom": 7, "magnetic_order": "ferrimagnetic"}, "notes_on_the_results": {"notes": ["By Löwdin's projections, O1's p orbital along the axis of Vzz holds 1.61 electrons, and the two across it 1.73 each on average; O2's p orbital along the axis of Vzz holds 1.55 electrons, and the two across it 1.68 each on average. These counts move charge from anions to cations, so they compare only between sites with like neighbours, and to about 0.03 electron. In our tests an imbalance of under 0.2 electron followed the gradient poorly.", "At Ba1, Ba2, Fe and Ru, a coarser mesh of k-points may change the gradient by up to a quarter, or by 0.04 × 10²¹ V/m² where it is small.", "The gradients are those of the magnetic state, whose order, uneven filling of the orbitals or slight distortion can give a site a gradient or an asymmetry that the structure's symmetry forbids. Where it makes a site's atoms differ, the largest is given. Vzz runs from −2.53 to −2.26 at Ba2 and from +1.46 to +2.17 at Fe. An NQR line leaves out the hyperfine field of that order, which would split it.", "The remaining notes are on the crystal's structure and ground state.", "The crystal lies 7 meV per atom above another structure of this formula, one built by analogy with a form of Ba₃Fe₂WO₉, in space group P6_3mc.", "In its magnetic order, a distortion shifts atoms by up to 0.01 Å, which is averaged out in the structure that is given.", "The electrons with a U may settle in several states, and this is the lowest that a search found in this cell.", "The ground state's Fermi level lies about 0.2 eV below a gap of about 0.6 eV, with 1 hole between them for every 15 atoms.", "The crystal comes out as a metal with its U, which suits insulators: a U favours moments, and an order of charges or orbitals that would open a gap can be missed.", "The ground state leaves out spin–orbit coupling, which is strong on Ru, and can change or remove the moments, and with them the order and any gap."]}, "run_times": {"this_property": ["r²SCAN+U single point with electric field gradients, 2 runs (15 atoms, spin-polarised): 39 s (525 k-points) and 79 s (972 k-points) on 16 vCPUs (AMD EPYC).", "r²SCAN+U single point (15 atoms, 486 k-points, spin-polarised): 57 s on 16 vCPUs (AMD EPYC).", "Together these used 47 vCPU-minutes."]}}